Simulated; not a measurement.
{"formula": "Ga2SbAs", "space_group": "P-4m2", "property": "surface energy and band edges", "of": {"face": "(1 0 0)", "terminations": ["GaSb, with GaAs at 2.08 Å beneath it as cut", "GaAs, with GaSb at 2.08 Å beneath it as cut"]}, "method": {"name": "r²SCAN+rVV10 on a slab, with HSE06 for the band edges that are marked so", "program": "dft", "known_error": "In our tests on ten faces, ionisation energies were on average 0.4 eV off in HSE06 and 0.8 in r²SCAN, and up to 1.1 and 1.7 too low (MgO), and seven faces' affinities 0.3 and 0.4 eV off on average, and up to 0.9 and 1.2; the surface energy is untested."}, "notes": ["The cut breaks 4.1 Ga–As (2.49 Å) and 4.1 Ga–Sb (2.61 Å) bonds per nm², for the two new faces together.", "The slab's two sides differ, so its energy and stress are their means, and any pair of numbers is in the order of the terminations.", "The slab is bare and stoichiometric. A learned potential (PET-OMat) chose its cut and starting positions, from which r²SCAN+rVV10 relaxed it, with its middle held. A reconstruction may have been missed.", "The remaining notes are on the crystal's structure and ground state.", "The ground state's two gaps alone don't show whether spin–orbit coupling has inverted the bands.", "With spin–orbit coupling a gap in r²SCAN+rVV10 is usually too narrow, unless the bands are inverted, so it needn't be nearer the real one than the gap without."], "caution": "Some of these results are doubtful; see the notes after them.", "structure": {"cell": {"a": 4.157, "c": 5.88}, "sites": [["Ga", "2g", 0, 0.5, 0.2672], ["Sb", "1a", 0, 0, 0], ["As", "1c", 0.5, 0.5, 0.5]], "relaxed_in": "r²SCAN+rVV10", "starting_structure": "an ordered model of a disordered alloy, made by putting other elements into a structure from the Materials Project or the Crystallography Open Database and relaxing it with the learned potential PET-OMat", "slab": {"atoms": 24, "thickness_A": 24.9, "surface_cell": {"a": 4.16, "b": 5.88, "gamma": 90.0}}}, "values": {"mean_surface_energy_J_per_m2": 0.72, "ionisation_energy_eV": [4.8, 4.74], "electron_affinity_eV": [4.5, 4.44], "ionisation_energy_hse06_eV": [4.95, 4.87], "electron_affinity_hse06_eV": [4.29, 4.21], "mean_tensile_surface_stress_averaged_over_directions_N_per_m": 0.5, "outer_atoms_move_out_from_slab_middle_A": [{"Ga": -0.58, "Sb": 0.35}, {"Ga": -0.4, "As": 0.13}]}, "ground_state": {"method": "r²SCAN+rVV10", "program": "dft", "energy_above_hull_meV_per_atom": 35, "magnetic_order": "none"}, "notes_on_the_results": {"notes": ["The values leave out spin–orbit coupling, which takes the crystal's gap from 0.30 to 0.12 eV, and can move both band edges. If it inverts the bands, the real face may have states that cross the gap.", "The remaining notes are on the crystal's structure and ground state.", "In r²SCAN+rVV10, a gap as narrow as this crystal's is often half the real one, or less."]}, "run_times": {"this_property": ["The learned potential PET-OMat, first guess at the structure, which DFT may not use (4 atoms): 12 s on 4 vCPUs (AMD EPYC).", "The learned potential PET-OMat, screening and relaxations of candidate slabs, 3 runs (at most 128 atoms): from 38 s (1 face) to 2.8 min (12 faces) on 16 vCPUs, summing to 4.0 min.", "r²SCAN+rVV10 relaxation in a fixed cell, 6 runs (cell with vacuum): from 11 s (16 atoms, 24 k-points, 4 steps) to 37 s (40 atoms, 12 k-points, 4 steps) on 16 vCPUs (AMD EPYC), summing to 2.5 min.", "r²SCAN+rVV10 single point, 13 runs: from 8 s (8 atoms, 1,200 k-points) to 58 s (32 atoms, 100 k-points, cell with vacuum) on 16 vCPUs (AMD EPYC), summing to 5.1 min.", "r²SCAN+rVV10 single point, 7 runs: from 8 s (4 atoms, 315 k-points) to 25 s (28 atoms, 6 k-points, cell with vacuum) on 4 vCPUs (AMD EPYC), summing to 1.8 min.", "r²SCAN+rVV10 single point with band energies, 3 runs (cell with vacuum): from 36 s (32 atoms, 25 k-points, bands at 24 k-points) to 69 s (40 atoms, 20 k-points, bands at 22 k-points) on 16 vCPUs (AMD EPYC), summing to 2.6 min.", "r²SCAN+rVV10 single point with band energies (4 atoms, 245 k-points, bands at 1 k-point): 6 s on 4 vCPUs (AMD EPYC).", "HSE06 single point with band energies (4 atoms, 245 k-points, bands at 3 k-points): 19 s on 16 vCPUs (AMD EPYC).", "HSE06 single point, 3 runs (cell with vacuum): from 2.4 min (16 atoms, 12 k-points) to 13 min (28 atoms, 6 k-points) on 16 vCPUs (AMD EPYC), summing to 21 min.", "Together these used 9.7 vCPU-hours.", "These runs were for 4 cuts of its faces together."]}}